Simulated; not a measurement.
{"formula": "ZrCl2", "space_group": "R3m", "property": "relaxed structure and ground state", "method": {"name": "r²SCAN-L", "program": "VASP 6.6.1", "in_general": "The crystal is relaxed with density functional theory in VASP, a plane-wave PAW code, using r²SCAN-L, a meta-GGA functional that takes the density's Laplacian in place of the orbitals' kinetic energy, with spin. DFT starts from a learned potential's guess (PET-MAD or PET-OMat) where that lies near the starting structure, and from the starting structure too where the guess goes far. A few collinear magnetic orders are tried wherever a moment survives, and the relaxation keeps the starting symmetry unless such an order lowers it. All this is at 0 K, for perfectly ordered crystals, without zero-point energy, spin–orbit coupling, a Hubbard U or long-range dispersion forces. VASP gives the energies, forces and stresses, and our own optimiser moves the atoms and the cell, with the stress corrected for the finite cutoff. With moments it converges badly in VASP at these settings. In our tests on 16 small magnets a tenth of its runs failed, and only four crystals had a result after four or more hours on 16 CPUs. Four elements that it doesn't take here converged in it to energies that seem too low by over 0.1 eV per atom, and a compound could do the same.", "caveats": ["In our tests this functional took one or more elements, which it isn't run on, to energies that seem too low by over 0.1 eV per atom. A compound could do the same."]}, "structure": {"cell": {"a": 3.399, "c": 20.091}, "sites": [["Zr", "3a", 0, 0, 0], ["Cl", "3a", 0, 0, 0.2478], ["Cl", "3a", 0, 0, 0.4188]], "relaxed_in": "r²SCAN-L", "starting_structure": "a measured one from the Crystallography Open Database", "before_relaxation": {"space_group": "R3m", "cell": {"a": 3.382, "c": 19.38}, "sites": [["Zr", "3a", 0, 0, 0], ["Cl", "3a", 0, 0, 0.246], ["Cl", "3a", 0, 0, 0.421]]}}, "values": {"volume_Å3_per_atom": 22.34, "density_g_per_cm3": 4.02, "formation_energy_eV_per_atom": -1.89, "band_gap_eV": 0.97, "least_direct_gap_eV": 1.54, "magnetic_order": "none"}, "measured": ["Measured at an unlisted temperature: a = 3.382 Å and c = 19.380 Å (Vestnik Moskovskogo Universiteta, Khimiya 14, 67, 1973; COD 1530902). The relaxed volume is 4.7% larger. In the measured cell, the relaxed fractional coordinates put every atom within 0.04 Å of its measured place."], "notes_on_the_results": {"notes": ["Relaxed ZrCl₂: space group R3m, 3 atoms in the primitive cell, 22.34 Å³ per atom, 4.02 g/cm³", "Neighbours: Zr has 6 Cl at 2.61 Å and 6 Zr at 3.40 Å [ZrCl₆ trigonal prism]. Cl1 has 3 Zr at 2.61 Å. Cl2 has 3 Zr at 2.61 Å.", "The strongest bonds, judged by their lengths, form layers, and the shortest contact between those is Cl–Cl at 3.81 Å.", "Formation energy: −1.890 eV per atom, from hcp Zr (space group P6_3/mmc) and Cl₂ molecules.", "Magnetism: no moments. No lower state came from starting with parallel or opposed spins.", "Band gap (r²SCAN-L): 0.97 eV, indirect, from a point near k = (0.34, 0.34, 0) to a point near k = (0.12, 0.12, 0). The least direct gap is 1.54 eV, at the zone-boundary point k = (0, 0, 1.5). Here k is in the reciprocal axes of the conventional cell."]}, "run_times": {"this_calculation": ["VASP, r²SCAN-L single point, 4 runs (light settings): from 28 s (3 atoms, 100 k-points) to 2.0 min (6 atoms, 50 k-points, spin-polarised) on 4 vCPUs (AMD EPYC), summing to 4.0 min.", "The learned potential PET-OMat, finite-difference Hessian to precondition DFT's relaxation, 2 runs (3 atoms): 7 to 11 s each on 4 vCPUs.", "VASP, r²SCAN-L relaxation, 2 runs (3 atoms): 1.7 min (338 k-points, 3 steps) and 2.8 min (196 k-points, 4 steps) on 4 vCPUs (AMD EPYC).", "VASP, r²SCAN-L single point with band energies (3 atoms, 196 k-points, bands at 116 k-points): 1.8 min on 4 vCPUs (AMD EPYC).", "Together these used 42 vCPU-minutes."]}}